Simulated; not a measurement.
{"material": "amorphous Ti₅₇Te₄₃ oxide", "nominal_atomic_percent": {"O": 66.67, "Te": 14.33, "Ti": 19.0}, "how_its_cells_were_made": "The learned potential PET-MAD-S 1.6 cooled 6 melts of about 100 atoms (starting temperature 2800 to 3400 K) at 62 to 75 K/ps, with its pressure corrected to DFT's, to 45% of their starting temperature, and then to 300 K in a few ps. VASP, in r²SCAN+rVV10 without spin, then relaxed each glass's atoms and volume at 0 K. Springs kept the hot anions from pairing. So fast a quench leaves more disorder than a real glass has, and the composition may really crystallise or unmix.", "cell": "Number 5 of 6. One cell's values scatter about the glass's.", "atoms_in_the_cell": {"O": 66, "Te": 14, "Ti": 19}, "structure": {"method": "A learned potential's quench, last relaxed in r²SCAN+rVV10 by our DFT code.", "cubic_cell_side_angstrom": 10.93, "positions_angstrom": {"O": [[0.84, 1.84, 1.77], [7.52, 9.3, 1.65], [2.01, 9.63, 5.92], [2.78, 7.47, 4.57], [7.61, 5.89, 10.02], [2.05, 5.06, 6.35], [8.35, 5.7, 6.06], [8.08, 8.08, 4.53], [6.44, 5.4, 7.71], [1.47, 2.58, 6.62], [2.01, 4.76, 8.84], [6.24, 2.63, 6.77], [0.72, 0.49, 10.53], [2.33, 4.71, 0.89], [10.48, 2.01, 8.55], [9.87, 6.5, 3.94], [9.58, 6.98, 0.65], [9.93, 6.57, 8.6], [10.51, 4.23, 10.82], [4.09, 3.74, 7.9], [9.27, 0.32, 0.67], [1.88, 0.21, 8.07], [5.3, 1.69, 4.42], [8.27, 2.62, 10.27], [7.31, 6.81, 2.05], [8.93, 2.09, 6.18], [3.75, 1.17, 6.65], [9.73, 8.94, 6.69], [2.1, 10.47, 1.71], [4.99, 7.87, 3.07], [2.27, 7.42, 7.69], [5.82, 3.77, 2.38], [8.78, 3.98, 7.79], [8.22, 4.51, 1.39], [10.34, 10.8, 3.07], [4.7, 9.75, 7.78], [5.94, 8.08, 10.65], [6.24, 5.88, 4.38], [0.21, 4.41, 2.63], [4.45, 5.96, 6.17], [4.81, 0.38, 1.55], [5.58, 8.14, 5.75], [5.07, 1.41, 9.12], [0.22, 7.09, 6.0], [8.53, 8.53, 9.81], [0.03, 9.1, 0.82], [1.97, 0.94, 4.34], [0.78, 6.81, 2.17], [10.34, 2.22, 4.07], [3.53, 10.32, 10.21], [0.28, 9.08, 8.79], [4.9, 5.86, 0.88], [3.66, 5.2, 3.25], [10.89, 0.3, 6.05], [8.06, 3.96, 4.03], [7.18, 1.32, 2.06], [9.19, 10.85, 8.63], [4.46, 3.35, 10.81], [0.66, 8.79, 3.74], [3.6, 2.56, 2.35], [10.63, 4.43, 5.36], [4.31, 6.34, 9.17], [7.72, 7.53, 7.33], [1.01, 6.77, 10.46], [7.25, 10.22, 6.9], [6.48, 10.05, 4.06]], "Te": [[3.15, 0.69, 0.64], [4.25, 7.29, 10.79], [1.27, 2.57, 3.42], [9.32, 3.12, 0.86], [0.66, 5.68, 4.1], [10.23, 8.05, 2.28], [7.42, 0.03, 0.71], [5.42, 3.28, 9.2], [2.42, 9.25, 4.07], [4.6, 2.8, 5.98], [8.61, 2.04, 8.26], [5.66, 10.02, 5.87], [0.81, 4.19, 7.51], [9.56, 0.6, 4.74]], "Ti": [[8.45, 9.25, 7.97], [1.78, 0.86, 6.22], [8.91, 3.9, 5.59], [7.64, 7.3, 0.19], [7.12, 5.0, 2.82], [0.94, 8.39, 7.04], [6.37, 6.44, 6.25], [4.35, 6.5, 4.22], [3.84, 0.12, 8.5], [8.2, 5.75, 8.29], [0.18, 0.18, 8.92], [3.98, 4.3, 1.53], [10.48, 7.71, 9.92], [5.38, 1.91, 2.67], [6.72, 8.43, 3.22], [0.73, 5.44, 0.75], [9.22, 7.37, 5.68], [3.25, 5.81, 7.68], [0.13, 10.93, 1.38]]}}, "density": {"method": "The volume that VASP's r²SCAN+rVV10 gave after the learned potential's quench.", "known_error": "It was 4% from the measured density (root mean square) in 45 oxide glasses and dense films.", "g_per_cm3": 4.77}, "thermal_conductivity": {"method": "Calculated by the harmonic theory of Allen and Feldman, in r²SCAN+rVV10 without spin, by our plane-wave PAW DFT code. That relaxed the cell's atoms again at its volume, to 0.003 eV/Å, and found its force constants by perturbation theory, at 500 eV and Γ. They were interpolated to 4×4×4 wavevectors, with the long-ranged forces of the Born charges. A mode's diffusivity sums its couplings to the others by the heat flux, and we gave that sum's delta function a Gaussian's standard deviation of 1.1 meV, which is four spacings of the lower half of the modes. The modes have Bose–Einstein statistics, and the structure is frozen at every temperature. Anharmonicity, the long free paths of sound waves, any electrons' heat and a film's interfaces are left out.", "known_error": "It usually reads low, and it failed its check on films. For about 55 bulk oxide glasses at room temperature, it gave a median 0.8 of the measured value, and 0.65 to 1.1 for eight in ten. About a quarter of those were measured as diffusivities, which we multiplied by our own heat capacities. For 19 oxide and nitride films the median was 0.8 too, but that range was 0.5 to 1.6, and it predicted the changes between one laboratory's films no better than assuming none. In–Zn and In–Ga–Zn oxides read 0.45 to 0.75, and no oxide of Hf or Zr could be checked. Other temperatures are nearly unchecked, and the cold values can be much lower still, as Si₃N₄'s was at 100 K.", "at_300_k_w_per_m_k": 0.8, "along_x_y_and_z_at_300_k_w_per_m_k": [0.738, 0.748, 0.913], "by_temperature_w_per_m_k": {"100 K": 0.38, "150 K": 0.54, "200 K": 0.656, "250 K": 0.739, "300 K": 0.8, "400 K": 0.876, "500 K": 0.92, "600 K": 0.946}}, "dielectric_response": {"method": "Perturbation theory in r²SCAN+rVV10 by our DFT code, on a shifted 2×2×2 mesh, with the ions' part from the harmonic modes at Γ. One soft mode can dominate that part in a cell.", "known_error": "These weren't themselves checked against measurements. In 356 oxide cells both constants were a median 2% above those of a method in VASP, whose static constant erred by about 25% against measured oxides. That one was 1.6 to 1.8 times too high for five of nine films with much La or Zr, and only 0.4 to 0.6 of the four highest measured constants, those of Nb₂O₅, SrTa₂O₆, LaLuO₃ and a bismuth borate.", "electronic_dielectric_constant": 5.18, "static_dielectric_constant": 26.3, "mean_born_charges_e": {"O": -2.51, "Te": 4.55, "Ti": 5.35}}, "run_times": ["r²SCAN+rVV10 relaxation, perturbation theory with a field and Allen–Feldman sums in our DFT code (99 atoms): 621 s on 16 vCPUs (AMD EPYC)."]}